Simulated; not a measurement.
{"formula": "Y7Pt2Se2", "space_group": "Imm2", "property": "plasma frequency and Fermi velocity", "method": {"name": "r²SCAN", "program": "The DFT code and BoltzTraP2 26.3.1", "known_error": "In our tests on 28 metals, its plasma frequencies missed the measured ones by 13% in the median and were mostly too high, most of all in the magnets Fe and FeSn, at 1.7 and 2.6 times the measured."}, "notes": ["BoltzTraP2 interpolated the bands from 336 irreducible k-points. The sums over the Fermi surface are at 300 K, without spin–orbit coupling. The plasma frequency is Drude's, unscreened. All electrons are taken to have one mean free path λ, which isn't calculated. Correlations that make electrons heavier are left out."], "values": {"plasma_frequency_eV": 2.02, "rms_fermi_velocity_1e5_m_per_s": 2.33, "resistivity_times_mean_free_path_1e-16_ohm_m2": 31.4, "lowest_plasma_frequency_eV": 0.83, "highest_plasma_frequency_eV": 3.2, "resistivity_times_mean_free_path_along_best_axis_1e-16_ohm_m2": 13.4, "resistivity_times_mean_free_path_along_worst_axis_1e-16_ohm_m2": 158}, "structure": {"cell": {"a": 3.912, "b": 15.272, "c": 9.432}, "sites": [["Y", "2a", 0, 0, 0], ["Y", "4d", 0, 0.1219, 0.3999], ["Y", "4d", 0, 0.3164, 0.6095], ["Y", "4d", 0, 0.3651, 0.2506], ["Pt", "4d", 0, 0.2398, 0.9083], ["Se", "2a", 0, 0, 0.6476], ["Se", "2b", 0, 0.5, 0.7474]], "relaxed_in": "r²SCAN", "starting_structure": "a calculated one, made by putting other elements into a structure from the Materials Project or the Crystallography Open Database and relaxing it with the learned potential PET-OMat"}, "ground_state": {"method": "r²SCAN", "program": "dft", "energy_above_hull_meV_per_atom": 18, "magnetic_order": "none"}, "notes_on_the_results": {"notes": ["The plasma frequency is 3.20 eV along a, 1.15 along c and 0.83 along b, with a root mean square of 2.02. On their own k-mesh, these sums have 0.73 states per eV and atom at the Fermi level.", "The resistivity times λ is 13.4 × 10⁻¹⁶ Ω m² along a, 69.3 along c and 158 along b, with a harmonic mean of 31.4."]}, "run_times": {"this_property": ["r²SCAN single point with band energies, 5 runs (11 atoms, 192 k-points): from 14 s (bands at 60 k-points) to 45 s (bands at 336 k-points) on 16 vCPUs (AMD EPYC), summing to 2.9 min.", "BoltzTraP2, band interpolation and Boltzmann transport, 3 runs (11 atoms, 8 bands): from 3 s (60 irreducible k-points) to 3 s (336 irreducible k-points) on 4 vCPUs (Intel Xeon), summing to 9 s.", "Together these used 47 vCPU-minutes."]}}